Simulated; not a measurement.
{"formula": "Ca2BrCl3", "space_group": "C2/m", "property": "relaxed structure and formation energy", "method": {"name": "r²SCAN+rVV10", "program": "dft", "known_error": "On layered crystals in our tests, it missed measured formation enthalpies by 0.08 eV per atom and volumes by 1.9% on average. Its competing phases and elements may have used any of our builds. Put on one zero, their energies agreed within 0.13 meV per atom in nine of ten, but about one magnetic run in fifty ended in another state."}, "notes": ["The hull is built from a list of measured and predicted phases of these elements, in the same method. Most of those were relaxed by a learned potential and then loosely by DFT, which in a few left the potential's cell as it was.", "A label such as Ca1 counts that element's sites, in the structure's order.", "The formation energy is relative to fcc Ca, solid Br₂ and Cl₂ molecules.", "The gap of a halide in r²SCAN+rVV10 is typically 25 to 35% too narrow, by our tests."], "values": {"formation_energy_eV_per_atom": -2.658, "energy_above_hull_meV_per_atom": 23, "cohesive_energy_eV_per_atom": 4.3, "band_gap_eV": 5.41, "gap_is_direct": false, "least_direct_gap_eV": 5.58, "density_g_per_cm3": 2.61, "volume_Å3_per_atom": 28.23, "magnetic_order": "none", "dimensions_of_bonding": 2, "is_polar": false, "nearest_neighbours_Å": {"Ca–Cl": 2.73, "Ca–Br": 2.88}, "neighbours": {"Ca1": "5 Cl (1 at 2.73, 2 at 2.75 and 2 at 2.77 Å) and 1 Br at 2.88 Å [CaCl₅Br octahedron, angles 82 to 100°]", "Ca2": "4 Cl (2 at 2.73, 1 at 2.76 and 1 at 2.77 Å) and 2 Br at 2.89 Å [CaCl₄Br₂ octahedron, angles 83 to 103°]", "Br": "3 Ca (1 at 2.88 and 2 at 2.89 Å)", "Cl1": "3 Ca (2 at 2.73 and 1 at 2.77 Å)", "Cl2": "3 Ca (1 at 2.73 and 2 at 2.75 Å)", "Cl3": "3 Ca (1 at 2.76 and 2 at 2.77 Å)"}, "lowest_mixture_of_other_formulas": [{"formula": "CaCl2", "space_group": "Pbca", "share_of_atoms": 0.75, "formation_energy_eV_per_atom": -2.808, "structure_is_by_analogy": true}, {"formula": "CaBr2", "space_group": "R-3m", "share_of_atoms": 0.25, "formation_energy_eV_per_atom": -2.298, "structure_is_from": "Alexandria"}], "energy_above_that_mixture_meV_per_atom": 23}, "structure": {"cell": {"a": 16.473, "b": 4.148, "c": 11.64, "beta": 121.57}, "sites": [["Ca", "4i", 0.1286, 0, 0.3671], ["Ca", "4i", 0.3762, 0, 0.1057], ["Br", "4i", 0.065, 0, 0.6936], ["Cl", "4i", 0.1971, 0, 0.0733], ["Cl", "4i", 0.3175, 0, 0.4525], ["Cl", "4i", 0.4345, 0, 0.8176]], "relaxed_in": "r²SCAN+rVV10", "before_relaxation": {"source": "a calculated one from the Alexandria database", "space_group": "C2/m", "cell": {"a": 17.737, "b": 4.186, "c": 13.278, "beta": 126.74}, "sites": [["Ca", "4i", 0.126, 0, 0.3775], ["Ca", "4i", 0.3737, 0, 0.1233], ["Br", "4i", 0.064, 0, 0.6897], ["Cl", "4i", 0.1887, 0, 0.0445], ["Cl", "4i", 0.3082, 0, 0.4519], ["Cl", "4i", 0.4413, 0, 0.7945]]}}, "notes_on_the_results": {"notes": ["DFT reaches this structure both by itself and after a learned potential has taken the relaxation's first steps. No distortion of lower symmetry was looked for, except any that an order of spins or orbitals brings, so the crystal may be unstable against one.", "Through its 1 Br and 5 Cl, Ca1 shares edges with 6 Ca. Through its 2 Br and 4 Cl, Ca2 shares edges with 6 Ca.", "The strongest bonds, judged by their lengths, form layers, and the shortest contact between those is Cl–Cl at 3.62 Å.", "The CaCl₂ in the mixture lies 10 meV per atom below a measured form, which is in space group Pnnm (COD 1011280).", "The CaBr₂ in the mixture lies 7 meV per atom below a measured form, which is in space group Pnnm (COD 4031227).", "Another structure of this formula, one from Alexandria in space group R-3m, lies 1 meV per atom above the crystal, which counts as a tie, and its volume is about 2% larger.", "No moments survive from a start with parallel spins.", "The band gap is indirect, from Γ to the zone-boundary point k = (1, 0, 0). The least direct gap lies at a point near k = (0.58, 0, 0.09). Here k is in the reciprocal axes of the conventional cell."]}, "run_times": {"relaxation_and_ground_state": ["The learned potential PET-MAD, first guess at the structure, which DFT may not use (12 atoms): 21 s on 4 vCPUs (AMD EPYC).", "r²SCAN+rVV10 single point, 2 runs (12 atoms, 36 k-points, spin-polarised): 23 to 32 s each on 4 vCPUs (Intel Xeon).", "r²SCAN+rVV10 relaxation, 4 runs (12 atoms): from 7 s (20 k-points, 2 steps) to 21 s (36 k-points, 8 steps) on 16 vCPUs (Intel Xeon), summing to 52 s.", "r²SCAN+rVV10 single point with band energies (12 atoms, 36 k-points, bands at 51 k-points): 10 s on 16 vCPUs (Intel Xeon).", "r²SCAN+rVV10 single point with band energies, 2 runs (12 atoms, 36 k-points): 23 s (bands at 11 k-points) and 26 s (bands at 21 k-points) on 4 vCPUs (Intel Xeon).", "Together these used 25 vCPU-minutes."]}}